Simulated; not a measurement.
{"formula": "BiNb3O9", "space_group": "P2_1/m", "property": "Seebeck coefficient against doping and temperature", "of": {"carriers": "holes"}, "method": {"name": "Boltzmann equation at a constant relaxation time, on r²SCAN's bands with spin–orbit coupling", "program": "The DFT code and BoltzTraP2 26.3.1", "known_error": "In our only tests with gaps over 1 eV in r²SCAN, on three oxides and TiCoSb, whose gaps reach 2.2 eV, it fell short of all 14 measured coefficients, typically by a third. Our checks add no k-points between the lines that a note describes, so a value can occasionally be off by several times what they show, above all where many bands cross near an edge, as in a supercell."}, "notes": ["Each mass is that of one parabolic band with as many holes and the same conductivity or Seebeck coefficient.", "The values without an axis are for grains of all orientations side by side. In so low a symmetry the axes are the conductivity's principal ones, which are found anew at each doping and temperature.", "While one sign of carrier conducts, the coefficient depends on how the relaxation time changes with energy, and not on its length. The second set of values has scattering in proportion to the density of states, which in doped crystals missed measurements by more, nearly always falling short, and sometimes had the wrong sign.", "The highest power factor is sought among the dopings of 10¹⁷ to 10²¹ per cm³ that give the coefficient the carriers' own sign, and leave the Fermi level within 0.5 eV of the gap.", "Doping only moves the Fermi level in the static crystal's bands, which is crude at 10²¹ per cm³. Phonon drag and polarons are left out, and whether the crystal can be so doped or so heated isn't calculated."], "structure": {"cell": {"a": 5.379, "b": 7.533, "c": 8.259, "beta": 92.17}, "sites": [["Bi", "2e", 0.0384, 0.25, 0.4396], ["Nb", "2a", 0, 0, 0], ["Nb", "4f", 0.4756, 0.0073, 0.701], ["O", "2e", 0.0887, 0.25, 0.9833], ["O", "2e", 0.3471, 0.25, 0.6593], ["O", "2e", 0.4348, 0.25, 0.3108], ["O", "4f", 0.1556, 0.5569, 0.7885], ["O", "4f", 0.2651, 0.5386, 0.4662], ["O", "4f", 0.3201, 0.552, 0.1214]], "relaxed_in": "r²SCAN", "starting_structure": "a calculated one from the Alexandria database"}, "values": {"net_doping_per_cm3": [1e+18, 1e+19, 1e+20, 1e+21], "seebeck_coefficient_microvolt_per_K": {"300 K": [658, 460, 264, 92], "600 K": [731, 533, 335, 143], "900 K": [765, 567, 369, 172]}, "seebeck_coefficient_with_scattering_by_density_of_states_microvolt_per_K": {"300 K": [611, 413, 219, 66], "600 K": [694, 496, 299, 116], "900 K": [736, 537, 339, 146]}, "seebeck_coefficient_by_axis_microvolt_per_K": {"best conducting": {"300 K": [662, 464, 269, 98], "600 K": [734, 535, 337, 143], "900 K": [762, 563, 365, 164]}, "second": {"300 K": [665, 467, 270, 94], "600 K": [736, 538, 340, 148], "900 K": [774, 575, 377, 182]}, "third": {"300 K": [637, 439, 244, 70], "600 K": [714, 516, 318, 134], "900 K": [759, 560, 362, 170]}}, "conductivity_over_relaxation_time_1e18_per_ohm_m_s": {"300 K": [0.013, 0.13, 1.3, 11], "600 K": [0.011, 0.11, 1.1, 9.7], "900 K": [0.0092, 0.092, 0.91, 8.2]}, "conductivity_over_relaxation_time_by_axis_1e18_per_ohm_m_s": {"best conducting": {"300 K": [0.018, 0.18, 1.8, 17], "600 K": [0.016, 0.16, 1.6, 14], "900 K": [0.013, 0.13, 1.3, 12]}, "second": {"300 K": [0.013, 0.13, 1.3, 12], "600 K": [0.011, 0.11, 1.1, 10], "900 K": [0.0097, 0.097, 0.96, 8.9]}, "third": {"300 K": [0.0081, 0.081, 0.78, 5.5], "600 K": [0.0058, 0.058, 0.56, 4.6], "900 K": [0.0045, 0.045, 0.45, 3.9]}}, "fermi_level_below_the_valence_band_top_eV": {"300 K": [-0.14, -0.08, -0.01, 0.08], "600 K": [-0.33, -0.21, -0.09, 0.06], "900 K": [-0.54, -0.36, -0.18, 0.02]}, "conductivity_mass_in_electron_masses": {"300 K": [2.1, 2.1, 2.2, 2.5], "600 K": [2.6, 2.6, 2.6, 2.9], "900 K": [3.1, 3.1, 3.1, 3.4]}, "seebeck_mass_in_electron_masses": {"300 K": [3.6, 3.6, 3.5, 3.3], "600 K": [3.1, 3.1, 3.1, 2.9], "900 K": [2.7, 2.7, 2.7, 2.5]}, "highest_power_factor_over_relaxation_time_1e10_W_per_m_K2_s": {"300 K": 12, "600 K": 21, "900 K": 24}, "doping_at_that_power_factor_per_cm3": {"300 K": 4e+20, "600 K": 7e+20, "900 K": 8e+20}, "seebeck_coefficient_at_that_power_factor_microvolt_per_K": {"300 K": 158, "600 K": 177, "900 K": 188}, "gap_of_these_bands_eV": 2.59}, "ground_state": {"method": "r²SCAN", "program": "dft", "energy_above_hull_meV_per_atom": 13, "magnetic_order": "none"}, "notes_on_the_results": {"notes": ["The bands have a gap of 2.59 eV, against a gap of 2.64 eV without spin–orbit coupling.", "Within 0.3 eV of their top, the valence bands have maxima at the zone-boundary point k = (0.5, 0, 0) (one valley), at the zone-boundary point k = (0, 0, 0.5) (one valley) and at a point near k = (0.21, 0, 0.13) (2 valleys, 0.22 eV lower). Here k is in the reciprocal axes of the conventional cell. Valleys with a barrier of under 15 meV between them count as one. Where two bands cross, the interpolation can make the crossing look like a valley.", "The sums count the calculated bands' states within 1.2 eV of the band edges, with BoltzTraP2's limit on the Fermi function's argument (fd._FD_XMAX) set to 60. For the second set, our script finds the mean squared velocity at each energy in bins of 0.005 meV, on up to eight randomly shifted k-meshes.", "BoltzTraP2 interpolated the bands from 1,581 k-points that symmetry leaves distinct, and misses further points near the edges by about 1 meV. The crystal's lattice planes lie up to 8.3 Å apart, so each k-point near a band edge was put on a line of 16 across the zone, at right angles to those planes. As a check, the sums were repeated with lines of half as many, and with a Fourier series that is smoother from one line to the next, each time with other random shifts. That changes the given tables of Seebeck coefficients and conductivities by 1% or less, with a coefficient's size taken as at least 86 μV/K and at most 500.", "The remaining notes are on the crystal's structure and ground state.", "Without spin–orbit coupling, a wide gap in r²SCAN of an oxide of Bi is typically within about 10% of the measured edge of absorption."]}, "run_times": {"this_property": ["r²SCAN+SOC single point with band energies, 3 runs (26 atoms, 24 k-points): from 31 s (bands at 38 k-points) to 1.7 min (bands at 171 k-points) on 16 vCPUs (AMD EPYC), summing to 3.5 min.", "r²SCAN+SOC single point with band energies, 8 runs (26 atoms, 24 k-points): from 92 s to 6.0 min (both of those: bands at 162 k-points) on 16 vCPUs (Intel Xeon), summing to 27 min.", "BoltzTraP2, band interpolation and Boltzmann transport, 3 runs (26 atoms, 19 bands): from 34 s (798 irreducible k-points) to 43 s (1,581 irreducible k-points) on 4 vCPUs (AMD EPYC), summing to 1.9 min.", "BoltzTraP2, band interpolation and search for valleys (26 atoms, 19 bands, 292 irreducible k-points): 2 s on 4 vCPUs (AMD EPYC).", "Together these used 8.3 vCPU-hours."]}}